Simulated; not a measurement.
{"material": "amorphous Si₆₅Ba₂₆Al₉ oxynitride with 65% N", "family": "silicate glasses and oxynitrides", "design": {"base": "Si", "second": "Al", "second_percent": 9, "third": "Ba", "third_percent": 26, "fourth": null, "fourth_percent": 0, "nitrogen": 65}, "nominal_atomic_percent": {"Al": 3.95, "Ba": 11.41, "N": 36.48, "O": 19.64, "Si": 28.52}, "method": "One cell of this glass, which learned potentials quenched from the melt and DFT then relaxed. One cell's values scatter about the glass's. Springs kept the hot anions from pairing. So fast a quench leaves more disorder than a real glass has, and the composition may really crystallise or unmix. VASP then calculated the cells in r²SCAN+rVV10 at one k-point, without spin. A cell counts as relaxed if no force is over 0.15 eV/Å. A learned potential proposes how the ions follow a strain or a field, and directions in which it slides are pinned. That can leave one cell's modulus a fifth too high. The moduli are Voigt's averages, an upper bound. Neighbours are counted within 1.32 times the cation's usual distance to its three nearest anions, and their means are over the cations. The mean bond length averages each kind of bond's median. The formation energy is from the elements' crystals and molecules, whose runs had their own cutoff and k-meshes, with no correction. The electrons' responses are plain r²SCAN's. The spectrum is of independent electrons on a finer mesh, with the empty bands raised by HSE06's shift. Tauc's line is fitted where α is 30,000 to 200,000 per cm, and no gap is given where it ends well below the cells' lowest transitions. The index is at 633 nm, from ε∞ in a finite field, with that spectrum's dispersion.", "check_against_measurements": {"summary": "Against measurements on dense films and bulk glasses of oxides and oxynitrides, this method's mean error, and its root-mean-square error in a change, were: density 1% low and 5% (45 cases); Young's modulus 18% low and 21% (29 cases); index 1% high and 3% (34 cases); dielectric constant κ 3% low and 37% (76 cases); Tauc gap 13% low and 23% (31 cases, and 1 with no value). Over amorphous materials of all sorts, they were 1% high and 2% for 50 bond lengths, and 1% high and 13% for 53 coordination numbers. No formation energy or thermal conductivity was compared.", "properties": {"density": {"bar": "met", "least_change_taken_as_resolved": "12%"}, "Young's modulus": {"bar": "missed, with an error in a change of 21% (23% among films), against a bar of 11% and 64% for predicting no change", "least_change_taken_as_resolved": "26%"}, "refractive index": {"bar": "missed, with an error in a change of 4.1% among films, against a bar of 3.5% and 19% for predicting no change", "least_change_taken_as_resolved": "7%"}, "dielectric constant κ": {"bar": "missed, with an error in a change of 37% (45% among films), against a bar of 15% and 90% for predicting no change", "least_change_taken_as_resolved": "57%"}, "Tauc gap": {"bar": "missed, with an error in a change of 23%, against a bar of 9% and 39% for predicting no change", "least_change_taken_as_resolved": "26%"}, "mean bond length": {"bar": "missed, with an error in a change of 2.7% among films, against a bar of 2% and 22% for predicting no change", "least_change_taken_as_resolved": "4%"}, "mean coordination number": {"bar": "missed, with an error in a change of 13% (15% among films), against a bar of 10% and 69% for predicting no change", "least_change_taken_as_resolved": "17%"}}}, "atoms_in_the_cell": {"Al": 4, "Ba": 11, "N": 36, "O": 19, "Si": 28}, "density_g_per_cm3": 3.753, "youngs_modulus_gpa": 103.428, "mean_coordination": 4.907, "mean_bond_length_angstrom": 2.176, "formation_energy_ev_per_atom": -1.848, "bulk_modulus_gpa": 72.101, "shear_modulus_gpa": 41.013, "failures": [], "structure_from_the_learned_potential": {"cubic_cell_side_angstrom": 11.234, "positions_angstrom": {"Al": [[10.561, 10.695, 1.345], [10.54, 9.159, 8.944], [8.031, 0.433, 10.994], [7.812, 8.928, 1.151]], "Ba": [[1.742, 4.774, 6.198], [5.635, 4.471, 4.695], [3.355, 11.231, 1.031], [6.924, 10.734, 7.42], [7.339, 0.12, 3.089], [10.794, 3.11, 10.766], [9.449, 2.257, 5.237], [4.24, 8.463, 4.274], [4.277, 6.608, 9.231], [3.004, 3.771, 0.303], [10.74, 6.1, 2.232]], "N": [[3.25, 1.183, 4.736], [6.408, 8.032, 8.013], [4.335, 9.192, 10.368], [8.734, 1.484, 9.563], [5.764, 4.69, 7.728], [10.631, 0.693, 2.864], [8.217, 5.394, 3.88], [8.358, 3.844, 8.07], [4.056, 0.39, 8.911], [10.902, 7.516, 9.752], [6.457, 11.026, 10.214], [4.947, 1.948, 11.215], [10.78, 11.057, 9.265], [7.232, 5.95, 1.141], [0.995, 2.287, 4.616], [1.869, 10.145, 9.496], [0.33, 9.252, 7.238], [5.648, 6.458, 2.974], [10.648, 2.471, 7.767], [3.028, 9.326, 7.458], [1.866, 6.758, 7.972], [6.177, 2.106, 8.701], [8.02, 6.208, 9.344], [8.235, 8.037, 2.806], [7.105, 8.366, 10.761], [9.623, 5.442, 0.023], [8.878, 10.406, 0.826], [9.536, 0.118, 6.903], [9.712, 9.801, 4.66], [10.766, 5.18, 8.714], [1.853, 0.724, 7.224], [3.456, 3.084, 8.045], [1.777, 1.689, 9.923], [10.052, 4.632, 6.039], [0.712, 10.806, 5.103], [7.252, 3.742, 10.658]], "O": [[7.444, 1.68, 1.026], [0.093, 9.477, 2.462], [7.483, 8.484, 5.442], [5.315, 6.951, 5.794], [5.681, 1.863, 3.749], [5.534, 10.916, 5.203], [8.825, 8.893, 8.656], [11.029, 3.399, 2.271], [5.659, 3.896, 1.676], [2.074, 7.586, 5.407], [2.038, 2.014, 2.359], [0.695, 0.083, 0.484], [9.745, 7.191, 5.022], [3.173, 3.977, 3.946], [6.066, 9.721, 1.364], [7.798, 6.131, 6.574], [5.355, 2.24, 6.26], [1.605, 5.556, 10.439], [4.432, 5.868, 0.442]], "Si": [[3.551, 9.958, 9.118], [9.96, 1.016, 8.337], [7.592, 7.979, 9.207], [7.376, 6.472, 2.82], [5.366, 1.061, 9.817], [10.573, 10.274, 6.145], [6.29, 2.793, 0.601], [10.05, 4.024, 7.658], [0.957, 0.221, 10.113], [0.87, 6.307, 9.222], [5.884, 9.555, 10.904], [4.972, 1.181, 5.029], [2.769, 1.62, 8.519], [7.33, 5.18, 7.956], [7.659, 2.776, 9.232], [9.033, 5.721, 5.312], [1.709, 0.903, 5.529], [6.636, 7.477, 6.475], [2.596, 2.519, 3.875], [0.396, 2.074, 2.924], [1.906, 8.051, 6.925], [8.789, 8.393, 4.415], [9.818, 6.187, 9.746], [7.96, 5.256, 11.057], [1.615, 10.341, 7.786], [5.115, 3.099, 7.729], [11.022, 10.461, 3.718], [5.574, 5.606, 1.5]]}}, "structure_relaxed_by_dft": {"cubic_cell_side_angstrom": 11.244, "positions_angstrom": {"Al": [[10.564, 10.724, 1.352], [10.543, 9.162, 8.948], [8.039, 0.427, 11.004], [7.821, 8.933, 1.15]], "Ba": [[1.745, 4.72, 6.262], [5.625, 4.477, 4.677], [3.353, 11.24, 0.991], [6.928, 10.748, 7.436], [7.326, 0.112, 3.086], [10.82, 3.113, 10.758], [9.429, 2.259, 5.222], [4.242, 8.5, 4.274], [4.274, 6.618, 9.228], [2.996, 3.773, 0.331], [10.72, 6.113, 2.257]], "N": [[3.251, 1.196, 4.779], [6.42, 8.032, 8.021], [4.353, 9.191, 10.369], [8.752, 1.477, 9.573], [5.776, 4.691, 7.726], [10.624, 0.705, 2.877], [8.207, 5.406, 3.889], [8.368, 3.846, 8.089], [4.069, 0.391, 8.928], [10.915, 7.517, 9.731], [6.461, 11.036, 10.226], [4.954, 1.969, 11.216], [10.818, 11.065, 9.241], [7.254, 5.952, 1.145], [0.992, 2.285, 4.625], [1.886, 10.174, 9.55], [0.329, 9.253, 7.244], [5.644, 6.465, 2.957], [10.661, 2.472, 7.769], [3.008, 9.325, 7.506], [1.867, 6.757, 7.957], [6.195, 2.103, 8.71], [8.032, 6.213, 9.354], [8.236, 8.051, 2.812], [7.111, 8.372, 10.773], [9.645, 5.432, 0.006], [8.89, 10.409, 0.817], [9.536, 0.123, 6.9], [9.723, 9.805, 4.662], [10.781, 5.183, 8.705], [1.856, 0.717, 7.244], [3.477, 3.073, 8.035], [1.79, 1.702, 9.929], [10.055, 4.624, 6.031], [0.703, 10.828, 5.109], [7.267, 3.742, 10.675]], "O": [[7.446, 1.674, 1.024], [0.113, 9.509, 2.463], [7.487, 8.493, 5.455], [5.321, 6.958, 5.789], [5.653, 1.861, 3.736], [5.543, 10.926, 5.209], [8.827, 8.915, 8.675], [11.066, 3.417, 2.276], [5.681, 3.897, 1.69], [2.091, 7.62, 5.402], [2.041, 1.993, 2.373], [0.659, 0.152, 0.486], [9.744, 7.198, 5.039], [3.15, 3.994, 3.956], [6.07, 9.741, 1.37], [7.803, 6.131, 6.585], [5.395, 2.236, 6.263], [1.622, 5.548, 10.42], [4.465, 5.83, 0.395]], "Si": [[3.555, 9.967, 9.13], [9.967, 1.013, 8.331], [7.598, 7.984, 9.219], [7.374, 6.486, 2.822], [5.375, 1.065, 9.829], [10.582, 10.283, 6.151], [6.298, 2.801, 0.606], [10.056, 4.024, 7.656], [0.956, 0.241, 10.128], [0.876, 6.314, 9.211], [5.893, 9.562, 10.918], [4.968, 1.185, 5.036], [2.781, 1.614, 8.523], [7.341, 5.185, 7.976], [7.674, 2.774, 9.249], [9.035, 5.725, 5.318], [1.702, 0.904, 5.553], [6.639, 7.479, 6.48], [2.596, 2.518, 3.892], [0.393, 2.077, 2.941], [1.906, 8.067, 6.926], [8.794, 8.403, 4.421], [9.834, 6.187, 9.748], [7.984, 5.252, 11.078], [1.586, 10.353, 7.836], [5.14, 3.096, 7.732], [11.025, 10.482, 3.727], [5.589, 5.607, 1.49]]}}, "run_times": ["melt and quench on the learned potential PET-MAD-S 1.6 (with VASP's single points, to correct its pressure), 6 runs (98 to 105 atoms): 4,710 to 6,778 s each on 4 vCPUs (AMD EPYC).", "r²SCAN+rVV10 relaxation in VASP, 6 runs (98 to 105 atoms): 223 to 1,024 s each on 16 vCPUs (AMD EPYC, Intel Xeon).", "r²SCAN response to a field in VASP, 4 runs (98 to 100 atoms): 582 to 1,637 s each on 16 vCPUs (AMD EPYC, Intel Xeon).", "r²SCAN+rVV10 force constants in VASP, 4 runs (98 to 100 atoms): 335 to 1,420 s each on 16 vCPUs (AMD EPYC, Intel Xeon).", "r²SCAN+rVV10 elastic constants in VASP, 6 runs (98 to 105 atoms): 511 to 1,037 s each on 16 vCPUs (AMD EPYC, Intel Xeon).", "HSE06 levels in VASP, 4 runs (98 to 100 atoms): 147 to 226 s each on 16 vCPUs (AMD EPYC, Intel Xeon).", "r²SCAN optical spectrum in VASP, 4 runs (98 to 100 atoms): 392 to 552 s each on 16 vCPUs (AMD EPYC, Intel Xeon)."]}